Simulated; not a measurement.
{"formula": "Ba3AgIn", "space_group": "Cmcm", "property": "electric field gradients and quadrupole couplings", "method": {"name": "r²SCAN+rVV10", "program": "dft", "known_error": "These runs use the DFT code's usual PAW data, as the ground state did."}, "notes": ["The gradients are for atoms at rest. Vzz is the tensor's principal value of largest size. A coupling is the size of eQVzz/h, for the isotope's tabulated quadrupole moment Q (Stone, IAEA, INDC(NDS)-0833, 2021). A site's number counts its element's sites in the structure's order.", "Spin–orbit coupling is left out, which can move the gradients at and beside In. In our tests it moved some heavy elements' by next to nothing, and Bi's in Bi₂Se₃ by over half.", "The gradients are those of the magnetic state, whose order, uneven filling of the orbitals or slight distortion can give a site a gradient or an asymmetry that the structure's symmetry forbids. Where it makes a site's atoms differ, the largest is given. An NQR line leaves out the hyperfine field of that order, which would split it."], "caution": "Some of these results are doubtful; see the notes after them.", "structure": {"cell": {"a": 5.962, "b": 23.367, "c": 5.941}, "sites": [["Ba", "4c", 0, 0.0785, 0.25], ["Ba", "4c", 0, 0.2494, 0.25], ["Ba", "4c", 0, 0.4184, 0.25], ["Ag", "4c", 0, 0.6634, 0.25], ["In", "4c", 0, 0.8403, 0.25]], "relaxed_in": "r²SCAN+rVV10", "starting_structure": "a calculated one from the Alexandria database"}, "values": {"sites": {"Ba1": {"Vzz_1e21_V_per_m2": -3.13, "asymmetry": 0.06, "isotope": "137Ba", "quadrupole_coupling_size_MHz": 17.9, "highest_NQR_line_MHz": 8.94}, "Ba2": {"Vzz_1e21_V_per_m2": 3.58, "asymmetry": 0.04, "isotope": "137Ba", "quadrupole_coupling_size_MHz": 20.5, "highest_NQR_line_MHz": 10.2}, "Ba3": {"Vzz_1e21_V_per_m2": -2.88, "asymmetry": 0.36, "isotope": "137Ba", "quadrupole_coupling_size_MHz": 16.4, "highest_NQR_line_MHz": 8.39}, "Ag": {"Vzz_1e21_V_per_m2": 1.62, "asymmetry": 0.62}, "In": {"Vzz_1e21_V_per_m2": 3.86, "asymmetry": 0.28, "Vzz_axis": "along b", "isotope": "115In", "quadrupole_coupling_size_MHz": 72.1, "highest_NQR_line_MHz": 11.9}}}, "ground_state": {"method": "r²SCAN+rVV10", "program": "dft", "energy_above_hull_meV_per_atom": 53, "magnetic_order": "antiferromagnetic"}, "notes_on_the_results": {"notes": ["At Ba1, Ba2, Ba3 and Ag, a coarser mesh of k-points may change the gradient by up to a quarter, or by 0.04 × 10²¹ V/m² where it is small.", "The remaining notes are on the crystal's structure and ground state.", "Only some starts reach its moments, and DFT often gives such a metal moments that the real one lacks, so this one's may not be real."]}, "run_times": {"this_property": ["r²SCAN+rVV10 single point with electric field gradients (20 atoms, 224 k-points, spin-polarised): 4.9 min on 16 vCPUs (Intel Xeon).", "r²SCAN+rVV10 single point with electric field gradients on a coarser k-mesh as a check (20 atoms, 140 k-points, spin-polarised): 84 s on 16 vCPUs (Intel Xeon).", "Together these used 1.7 vCPU-hours."]}}